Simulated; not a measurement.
{"step": "Ru(chd)(CO)3* → Ru(chd)(CO)2* + CO*", "abbreviations": {"chd": "1,3-cyclohexadiene, C6H8"}, "face": "RuAl(110)", "about": "Part of a network of reactions for the thermal atomic layer deposition of RuAl on itself. The slab was cut from the crystal at rev-vdW-DF2's lattice (a = 2.993 Å), and is 6.3 Å thick, with its lowest 50% of atoms held and Al and Ru outermost. In rev-vdW-DF2 its surface energy is 42% above that of the lowest face that was tried, (100), at chemical potentials midway between those of the film's equilibria with its two neighbouring solids. In rev-vdW-DF2's tests of this slab with Cl, CO and an adatom, a finer k-mesh than the energies' moved an energy of adsorption by up to 0.007 eV (0.4%), a wider cell (where the site was the same) by 0.01 eV (0.6%), and more held layers by 0.05 eV (2.7%), where the percentages are of those energies' mean size. The clean slab has no moment in rev-vdW-DF2, but r²SCAN+rVV10 has a magnetic state that is 1 meV an atom lower, which isn't used.", "method": "Plane-wave PAW DFT in our DFT code. rev-vdW-DF2 made the structures and vibrations, from starts that learned potentials proposed, and r²SCAN+rVV10, optB88-vdW and RPBE are single points on those structures. optB88-vdW is close kin to rev-vdW-DF2, so their agreement shows little, and RPBE has no dispersion, so it binds large fragments too weakly. A star marks what is adsorbed. Each fragment is alone in its cell on a clean face, where a film that grows is crowded and rough. Energies are electronic, with no zero-point energy unless they say so. The slab is Al56Ru56, with its lowest 56 atoms held, in a cell of 1.77 nm² by 25 Å, with a dipole correction. Its k-mesh is 2×2 shifted for structures and 3×3 shifted for energies, which are extrapolated from a Gaussian smearing of 0.2 eV. Each energy had a search for lower electronic states. rev-vdW-DF2's also tested for a magnet, and the other methods have spin only where it found one. Wavenumbers are with the slab held still, so by the reduced mass the stretch of a bond to one of its atoms is too low, by up to about half where that atom is much the lighter. Reactants and products are each at their lowest found, and apart, from runs that aren't among those timed here. For a metal complex that any cycle doses, a whole silane, H2, O2, O3 and N2O, that is only among the forms in which it lands from the gas. Free molecules and solids were relaxed in rev-vdW-DF2 too, in cells and meshes of their own, and each method has one cutoff for them and the slab. Atoms count as bonded within 1.22 times the sum of their covalent radii plus 0.1 Å, and hollows of different stacking aren't told apart.", "search": "The learned potential PET-MAD began 18 scans and 40 guesses with the bonds half made, and refined the lowest, which it also tried at 24 other places. Another learned potential climbed from 32 copies of the lowest tops. DFT tried 4 of the lowest paths, and a lower one may exist. Moves between sites and conformers are taken to be faster than the step. One calculator jumped between all these structures, which is the likely cause of any warning on its trajectory's energy.", "known_errors": ["Against 15 barriers of small molecules on Ru, Rh, Ir and NiAl, derived from measurements (three are those of functionals that match molecular beams, one of them RPBE), the mean absolute error was 0.41 eV (46% of the mean size) in rev-vdW-DF2, 0.50 (55%) in r²SCAN+rVV10, 0.35 (39%) in optB88-vdW and 0.16 (18%) in RPBE. On average rev-vdW-DF2 put the 7 from the gas 0.56 eV (77%) too low, the 5 splittings on the surface 0.29 eV (31%) too low and the 3 recombinations 0.28 eV (22%) too high. In rev-vdW-DF2, 29 differences between them of over 0.2 eV (0.87 on average) were 58% off, and 86% had the right sign. So rev-vdW-DF2 missed our pass mark (0.2 eV and 25%, with differences under 50% off and 85% right in sign). RPBE met it. Trends between faces are barely tested. No measured case had a halogen, a precursor or a large ligand, or was on Mo or a silicide.", "In all 26 whole reactions that were checked against tabulated enthalpies (of metal halides, carbonyls and RuO₄), all four methods put the way from the gaseous precursor to the film too far uphill, by a mean 1.6 to 1.9 eV a molecule (47% to 57% of the mean size). Their spread doesn't show this error, and how it's shared among the steps is unknown.", "A random 162 steps were searched again on PET-MAD alone, about three times as hard and from another seed. In rev-vdW-DF2 its top was over 0.1 eV lower (about 14% of a typical barrier) in 24, and that much higher in 11. Only 10 of the lower ones were converged saddles that lead to the products, and those were at most 0.5 eV lower.", "As a test of the program alone, VASP made r²SCAN+rVV10 single points on the same structures for 1099 steps of smaller fragments without spin. Its barriers differed from our DFT code's by a mean 0.004 eV (0.6% of their mean size), and by at most 0.03."], "outcome": "The top is a saddle that was converged on DFT's forces, with a negative curvature along its mode. DFT relaxations from its two sides gave the structures before and after it. Those could stop at 0.05 eV/Å, so either may be a shelf and no true minimum.", "top_above_the_reactants_eV": {"rev-vdW-DF2": 0.24, "r²SCAN+rVV10": 0.24, "optB88-vdW": 0.22, "RPBE": 0.15, "range": "0.09 eV, 42% of their mean size (0.02 eV without RPBE)"}, "top_above_the_free_molecule_eV": {"rev-vdW-DF2": -3.54, "r²SCAN+rVV10": -4.12, "optB88-vdW": -3.32, "RPBE": -1.19, "range": "2.93 eV, 96% of their mean size (0.80 eV without RPBE)", "signs": "agree"}, "reaction_energy_eV": {"rev-vdW-DF2": -0.68, "r²SCAN+rVV10": -0.52, "optB88-vdW": -0.83, "RPBE": -1.03, "range": "0.51 eV, 67% of their mean size (0.31 eV without RPBE)", "signs": "agree"}, "rates": {"about": "By transition-state theory, at kT/h over the highest in free energy of the top and the two sides, with no tunnelling, diffusion or count of equivalent paths. Where two fragments meet, a constant is per site, and is to be multiplied by both coverages. The adsorbate's atoms vibrate harmonically on a rigid slab, with imaginary modes and those under 50 cm⁻¹ raised to that, which understates the entropy of what is loosely bound.", "°C": [200, 300, 400], "forward": {"rev-vdW-DF2_zero_point_change_to_the_top_eV": -0.02, "rev-vdW-DF2_prefactor_over_the_top_at_300_°C_per_s": "9.1e+12", "log10_rate_constant_per_s": {"rev-vdW-DF2": [10.5, 11.0, 11.3], "r²SCAN+rVV10": [10.6, 11.0, 11.3], "optB88-vdW": [10.7, 11.2, 11.4], "RPBE": [11.5, 11.7, 11.9], "range": [1.0, 0.7, 0.6], "range_without_RPBE": [0.2, 0.2, 0.1]}}, "backward": {"rev-vdW-DF2_zero_point_change_to_the_top_eV": 0.03, "rev-vdW-DF2_prefactor_over_the_top_at_300_°C_per_s": "1.7e+11", "log10_rate_constant_per_s": {"rev-vdW-DF2": [1.1, 2.9, 4.1], "r²SCAN+rVV10": [2.9, 4.3, 5.3], "optB88-vdW": [-0.3, 1.7, 3.1], "RPBE": [-1.7, 0.5, 2.1], "range": [4.6, 3.8, 3.2], "range_without_RPBE": [3.2, 2.6, 2.2]}}, "from_the_gas": {"about": "Of an ideal gas that is trapped at every collision, and then either leaves or takes this step, on 15 sites a nm².", "collisions_per_site_and_s_at_10_Pa": [5000.0, 4500.0, 4200.0], "log10_chance_per_collision": {"rev-vdW-DF2": [0.0, 0.0, 0.0], "r²SCAN+rVV10": [0.0, 0.0, 0.0], "optB88-vdW": [0.0, 0.0, 0.0], "RPBE": [0.0, 0.0, 0.0], "range": [0.0, 0.0, 0.0], "range_without_RPBE": [0.0, 0.0, 0.0]}}}, "in_rev-vdW-DF2": {"apart": {"Ru(chd)(CO)3*": "Ru to 2 Al and 2 Ru; C to 1 Al and 2 Ru (×3); O to 1 Ru (×3)", "Ru(chd)(CO)2*": "Ru to 1 Al and 2 Ru; C to 1 Ru (×2)", "CO*": "C to 1 Ru"}, "along_the_path": {"before": {"eV_against_the_top_on_the_structures_mesh": -0.23, "parting_Ru1–C20_Å": 2.1, "bonded": "Ru to 2 Al and 2 Ru; C to 1 Al and 2 Ru (×3); O to 1 Ru (×3)"}, "top": {"eV_against_the_top_on_the_structures_mesh": 0.0, "parting_Ru1–C20_Å": 2.83, "bonded": "Ru to 2 Al and 2 Ru; C to 1 Al and 2 Ru (×2); O to 1 Ru (×3); C to 2 Ru"}, "after": {"eV_against_the_top_on_the_structures_mesh": -0.05, "parting_Ru1–C20_Å": 3.37, "bonded": "Ru to 2 Al and 1 Ru; C to 1 Al and 2 Ru (×3); O to 1 Ru (×2)"}}, "at_the_top": {"bonds_to_the_slab_Å": {"Ru1–Al(s)": [2.61, 2.75], "Ru1–Ru(s)": [2.74, 3.1], "C16–Ru(s)": [2.17, 2.25], "C16–Al(s)": [2.27], "O17–Ru(s)": [2.22], "C18–Ru(s)": [2.09, 2.21], "C18–Al(s)": [2.31], "O19–Ru(s)": [2.18], "C20–Ru(s)": [1.91, 2.2], "O21–Ru(s)": [2.37]}, "own_bonds_Å": {"Ru1–C2": 2.21, "Ru1–C4": 2.17, "C2–C4": 1.43, "Ru1–C6": 2.3, "C4–C6": 1.42, "C6–C8": 1.52, "C8–C11": 1.53, "Ru1–C14": 2.32, "C2–C14": 1.42, "C11–C14": 1.51, "Ru1–C16": 2.02, "C16–O17": 1.25, "Ru1–C18": 2.03, "C18–O19": 1.25, "C20–O21": 1.21}, "bader_charge_e": -2.09, "bader_charges_e": {"Ru1": 0.25, "C2": -0.08, "C4": -0.09, "C6": -0.1, "C8": 0.06, "C11": 0.06, "C14": -0.11, "C16": 0.23, "O17": -1.07, "C18": 0.23, "O19": -1.08, "C20": 0.47, "O21": -1.1}, "work_function_eV": {"clean": 4.91, "with_it": 4.63}, "d_band_centre_of_the_bonded_atoms_when_clean_eV": -0.83, "largest_move_of_a_slab_atom_Å": 0.22, "wavenumbers_cm-1": "70i 46 55 78 115 127 135 149 157 201 230 237 266 273 280 281 314 330 333 388 397 404 435 441 452 529 540 547 603 772 812 825 845 879 909 950 988 993 1012 1059 1106 1127 1161 1215 1261 1300 1325 1390 1408 1416 1419 1449 1453 1458 1615 2901 2913 2953 3033 3038 3070 3089 3115", "structure_Å": "Ru1 0.00 0.00 2.13; C2 -0.84 -0.77 4.03; H3 -0.99 -1.85 4.09; C4 0.46 -0.21 4.24; H5 1.32 -0.84 4.49; C6 0.53 1.19 4.02; H7 1.52 1.66 3.99; C8 -0.62 2.03 4.56; H9 -0.61 1.94 5.66; H10 -0.48 3.09 4.32; C11 -1.97 1.52 4.02; H12 -2.32 2.16 3.19; H13 -2.75 1.56 4.80; C14 -1.84 0.09 3.53; H15 -2.76 -0.37 3.17; C16 1.96 -0.11 1.63; O17 3.04 -0.01 2.23; C18 -0.36 -1.91 1.55; O19 -0.80 -2.93 2.13; C20 -0.11 2.76 1.51; O21 0.51 3.47 2.27; Al(s) 1.16 1.16 -0.07; Al(s) -1.41 -0.55 0.00; Ru(s) -1.26 2.04 0.17; Ru(s) 1.17 -1.53 0.18; Ru(s) 3.56 0.22 0.08; Ru(s) -1.26 -3.22 0.02; Ru(s) 1.16 3.75 0.01"}}, "notes": ["Whatever has over nine atoms other than H is in a wider cell than the rest. Each energy is taken against its own cell's clean slab."], "run_times": ["a search for a fragment's poses with the learned potential PET-MAD (133 atoms): 1,527 s on 16 vCPUs (AMD EPYC).", "a search for a step's saddles with the learned potential PET-MAD (133 atoms): 1,042 s on 16 vCPUs (AMD EPYC).", "rev-vdW-DF2 search for a saddle and its ends in our DFT code, with the learned potential PET-MAD choosing the steps, 2 runs (133 atoms): 1,853 to 2,065 s each on 16 vCPUs (Intel Xeon).", "rev-vdW-DF2 relaxation of a slab in our DFT code (112 atoms): 59 s on 16 vCPUs (Intel Xeon).", "rev-vdW-DF2 single point on a slab in our DFT code, with a search for lower electronic states, 3 runs (112 to 133 atoms): 43 to 1,091 s each on 16 vCPUs (AMD EPYC, Intel Xeon).", "r²SCAN+rVV10 single point on a slab in our DFT code, with a search for lower electronic states, 2 runs (112 to 133 atoms): 177 to 237 s each on 16 vCPUs (AMD EPYC).", "optB88-vdW single point on a slab in our DFT code, with a search for lower electronic states, 2 runs (112 to 133 atoms): 123 to 302 s each on 16 vCPUs (AMD EPYC, Intel Xeon).", "RPBE single point on a slab in our DFT code, with a search for lower electronic states, 2 runs (112 to 133 atoms): 64 to 69 s each on 16 vCPUs (AMD EPYC).", "searches for saddles and their ends with a learned potential, and not DFT (133 atoms): 48 s on one shared H100.", "rev-vdW-DF2 force constants of an adsorbate by finite differences in our DFT code, 4 runs (133 atoms): 678 to 1,646 s each on 16 vCPUs (AMD EPYC)."]}